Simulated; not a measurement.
{"formula": "NaAg2AuCl8", "space_group": "P2/m", "property": "relaxed structure and formation energy", "method": {"name": "r²SCAN+rVV10", "program": "dft"}, "notes": ["The values with spin–orbit coupling rest on a further run, with no atom moved and the spins started along c. All the others leave it out.", "The hull is built from a list of measured and predicted phases of these elements, in the same method. Most of those were relaxed by a learned potential and then loosely by DFT, which in a few left the potential's cell as it was.", "In our tests the cohesive energies of 22 transition metals missed by 0.4 eV per atom on average, and a compound carries its elements' errors in proportion.", "A label such as Cl1 counts that element's sites, in the structure's order.", "The formation energy is relative to bcc Na, fcc Ag, fcc Au and Cl₂ molecules.", "Our list of phases has no other structure of this formula, so none was compared.", "Its gap is called direct or indirect in the zone of the magnetic cell, which is twice as large as the crystal's primitive cell and folds its bands.", "Without a U, the gap in r²SCAN+rVV10 of a compound with moments on an open d shell can be several times too narrow.", "r²SCAN+rVV10 can choose the wrong magnetic order, or give one to a crystal that really has none."], "values": {"formation_energy_eV_per_atom": -0.789, "energy_above_hull_meV_per_atom": 32, "cohesive_energy_eV_per_atom": 2.6, "band_gap_eV": 0.63, "gap_is_direct": false, "least_direct_gap_eV": 0.7, "density_g_per_cm3": 3.93, "volume_Å3_per_atom": 25.31, "magnetic_order": "antiferromagnetic", "kind_of_order_is_decided_in_this_method": true, "net_moment_μB_per_formula_unit": 0.0, "formation_energy_with_spin_orbit_eV_per_atom": -0.794, "band_gap_with_spin_orbit_eV": 0.63, "dimensions_of_bonding": 3, "is_polar": false, "nearest_neighbours_Å": {"Au–Cl": 2.31, "Ag–Cl": 2.45, "Na–Cl": 2.64}, "neighbours": {"Na": "6 Cl (4 at 2.64 and 2 at 3.03 Å) [NaCl₆ octahedron, uneven bonds, angles 78 to 102°]", "Ag": "6 Cl (2 at 2.45, 2 at 2.48 and 2 at 2.99 Å) [AgCl₆ octahedron, uneven bonds, angles 83 to 96°]", "Au": "6 Cl (4 at 2.31 and 2 at 3.08 Å) [AuCl₄ square]", "Cl1": "2 Ag at 2.48 Å (97° apart) and 1 Na at 3.03 Å", "Cl2": "2 Ag at 2.45 Å (95° apart) and 1 Au at 3.08 Å", "Cl3": "1 Au at 2.31 Å, 1 Na at 2.64 Å and 1 Ag at 2.99 Å"}, "shortest_distances_of_other_pairs_Å": {"Ag–Ag": 3.62, "Na–Au": 3.66}, "lowest_mixture_of_other_formulas": [{"formula": "NaAuCl4", "space_group": "P2_1/c", "share_of_atoms": 0.5, "formation_energy_eV_per_atom": -1.067, "structure_is_from": "Alexandria"}, {"formula": "Ag3Cl5", "space_group": "C2/m", "share_of_atoms": 0.444, "formation_energy_eV_per_atom": -0.621, "structure_is_by_analogy": true}, {"formula": "Cl2", "space_group": "Cmce", "share_of_atoms": 0.056, "formation_energy_eV_per_atom": -0.207, "structure_is_from": "the Materials Project"}], "energy_above_that_mixture_meV_per_atom": 32}, "structure": {"cell": {"a": 6.005, "b": 7.329, "c": 6.901, "beta": 91.05}, "sites": [["Na", "1a", 0, 0, 0], ["Ag", "2l", 0.5, 0.253, 0.5], ["Au", "1b", 0, 0.5, 0], ["Cl", "2m", 0.279, 0, 0.6379], ["Cl", "2n", 0.2673, 0.5, 0.6231], ["Cl", "4o", 0.2367, 0.2803, 0.1286]], "relaxed_in": "r²SCAN+rVV10", "before_relaxation": {"source": "a calculated one from the Alexandria database", "space_group": "P2/m", "cell": {"a": 6.432, "b": 7.431, "c": 7.513, "beta": 90.95}, "sites": [["Na", "1a", 0, 0, 0], ["Ag", "2l", 0.5, 0.2525, 0.5], ["Au", "1b", 0, 0.5, 0], ["Cl", "2m", 0.2912, 0, 0.6228], ["Cl", "2n", 0.2829, 0.5, 0.6137], ["Cl", "4o", 0.2226, 0.2822, 0.1186]]}}, "notes_on_the_results": {"notes": ["DFT reaches this structure both by itself and after a learned potential has taken the relaxation's first steps. No distortion of lower symmetry was looked for, except any that an order of spins or orbitals brings, so the crystal may be unstable against one.", "Through its 6 Cl, Na shares edges with 2 Au, and corners with 8 Ag. Through its 6 Cl, Ag shares edges with 2 Ag, and corners with 4 Na and 4 Au. Through its 6 Cl, Au shares edges with 2 Na, and corners with 8 Ag.", "The crystal's strongest bonds, judged by their lengths, formed layers before its relaxation, and now form a three-dimensional network. A bond that joins them, Ag–Cl, has shortened from 3.36 to 2.99 Å."], "on_the_method": {"known_error": "On compounds with a large volume per atom in our tests, it missed measured formation enthalpies by 0.06 eV per atom and volumes by 1.7% on average. Its competing phases and elements may have used any of our builds. Put on one zero, their energies agreed within 0.13 meV per atom in nine of ten, but about one magnetic run in fifty ended in another state."}}, "run_times": {"relaxation_and_ground_state": ["The learned potential PET-MAD, first guess at the structure, which DFT may not use (12 atoms): 14 s on 4 vCPUs (Intel Xeon).", "r²SCAN+rVV10 single point, 7 runs (12 atoms): from 7 s to 29 s (both of those: 48 k-points, spin-polarised, light settings) on 4 vCPUs, summing to 1.9 min.", "r²SCAN+rVV10 single point, 23 runs (spin-polarised): from 4 s (12 atoms, 54 k-points, light settings) to 30 s (24 atoms, 24 k-points, light settings) on 16 vCPUs, summing to 6.0 min.", "r²SCAN+rVV10 relaxation, 8 runs (spin-polarised): from 5 s (12 atoms, 36 k-points, 2 steps) to 59 s (24 atoms, 32 k-points, 7 steps) on 16 vCPUs, summing to 2.9 min.", "r²SCAN+rVV10 single point with band energies, 4 runs (24 atoms, spin-polarised): from 25 s (24 k-points, bands at 15 k-points) to 54 s (64 k-points, bands at 64 k-points) on 16 vCPUs (Intel Xeon), summing to 2.5 min.", "r²SCAN+rVV10+SOC single point with band energies (24 atoms, 24 k-points, bands at 15 k-points): 31 s on 16 vCPUs (AMD EPYC).", "Together these used 3.3 vCPU-hours."]}}